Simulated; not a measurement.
{"formula": "V2CAs", "space_group": "P6_3/mmc", "property": "the elastic constants, and the bulk, shear and Young's moduli, in a hybrid", "method": {"name": "small strains in a hybrid, starting from the crystal as relaxed in PBE0", "program": "dft", "run_in": "PBE0", "as_run": ["The DFT code strained the relaxed crystal in PBE0. Its stresses are corrected for a coarse k-mesh by runs of r²SCAN. r²SCAN has next to no gap there, so a second coarse mesh checks that correction. With unscreened exchange a metal's shear constants may be further off."], "in_general": "The crystal is strained slightly along each independent direction, in the hybrid that relaxed it and its own magnetic order. Each cell's atoms are relaxed on a coarse k-mesh, and r²SCAN's change of stress on a fine one corrects for that, except in a magnetic or correlated insulator, or where a strain nearly closes r²SCAN's gap. The moduli are Hill's means at 0 K. The DFT code relaxes the crystal and each strained cell's atoms, and gives the stresses. Our own scripts combine them and fit the constants.", "caveats": ["Those differ slightly, which adds to the error of any difference between the runs, and can by itself fail a check."]}, "caution": "Some of these results are doubtful; see the notes after them.", "values": {"bulk_modulus_in_GPa": 236, "shear_modulus_in_GPa": 151, "Young's_modulus_in_GPa": 373}, "structure": {"cell": {"a": 3.081, "c": 11.14}, "sites": [["V", "4f", "1/3", "2/3", 0.5916], ["C", "2a", 0, 0, 0], ["As", "2c", "1/3", "2/3", 0.25]], "relaxed_in": "PBE0", "starting_structure": "a calculated one from the Materials Project"}, "notes_on_the_results": {"notes": ["The DFT code strained the relaxed crystal in PBE0. Its stresses are corrected for a coarse k-mesh by runs of r²SCAN. r²SCAN has next to no gap there, so a second coarse mesh checks that correction. With unscreened exchange a metal's shear constants may be further off.", "Elastic constants in GPa (atoms relaxed under strains of about 2%, x along a and y in the plane of a and b): C₁₁ = 396, C₁₂ = 138, C₁₃ = 160, C₃₃ = 420, C₄₄ = 196.", "A polycrystal, by Hill's mean: bulk modulus 236 GPa, shear modulus 151 GPa, Young's modulus 373 GPa, Poisson's ratio 0.24.", "With 243 k-points on the coarse mesh in place of 192, the bulk and shear moduli are 236 and 149 GPa, and single strains' stiffnesses move by up to 4%.", "Held at PBE0's lattice and not its own, and with its atoms relaxed, r²SCAN gives a bulk modulus of 244 GPa and a shear modulus of 141 GPa."], "on_the_method": {"caveats": ["With 243 k-points on the coarse mesh in place of 192, the bulk and shear moduli are 236 and 149 GPa, and single strains' stiffnesses move by up to 4%."]}}, "run_times": {"this_calculation": ["r²SCAN relaxation in a fixed cell for the elastic constants, 5 runs (8 atoms, 2,904 k-points): from 13 s (3 steps) to 78 s (5 steps) on 16 vCPUs (AMD EPYC), summing to 3.2 min.", "PBE0 relaxation in a fixed cell for the elastic constants, 4 runs (8 atoms, 192 k-points): from 2.2 min (5 steps) to 3.3 min (4 steps) on 16 vCPUs, summing to 11 min.", "r²SCAN single point for the elastic constants, 8 runs (8 atoms): from 4 s to 9 s (both of those: 243 k-points) on 4 vCPUs (AMD EPYC), summing to 56 s.", "r²SCAN single point for the elastic constants, 2 runs (8 atoms, 2,904 k-points): 12 to 17 s each on 4 vCPUs (AMD EPYC).", "r²SCAN single point for the elastic constants, 2 runs (8 atoms, 2,904 k-points): 16 to 18 s each on 16 vCPUs (AMD EPYC).", "PBE0 single point for the elastic constants, 4 runs (8 atoms, 243 k-points): 23 to 97 s each on 16 vCPUs (AMD EPYC), summing to 3.8 min.", "Together these used 5.0 vCPU-hours."]}}